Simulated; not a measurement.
{"formula": "CsRb2ZnF6", "space_group": "P2_1/c", "property": "band gap", "method": {"name": "HSE06, without phonons or spin–orbit coupling", "program": "dft", "known_error": "We have no test on such magnets, and in our tests on 44 magnetic insulators of 3d metals HSE06 missed the measured gap by 0.7 eV on average."}, "notes": ["The least direct gap is taken within one spin.", "HSE06's band edges were sought on its k-mesh, at points where the ground state's bands lie at or near their edges, and where its own levels pointed to a narrower gap. So a place that symmetry doesn't fix is usually taken from those bands, and is only rough.", "Coordinates of k are in the reciprocal axes of the conventional cell.", "The remaining notes are on the crystal's structure and ground state.", "Without a U, r²SCAN can turn an insulating oxide or halide with moments into a metal.", "r²SCAN can give a metal moments that are too large, or that the real one lacks, and can choose the wrong order."], "caution": "The crystal's structure or ground state is in some doubt; see the notes after the results.", "structure": {"cell": {"a": 6.399, "b": 6.705, "c": 11.073, "beta": 124.98}, "sites": [["Cs", "2a", 0, 0, 0], ["Rb", "4e", 0.2641, 0.045, 0.7476], ["Zn", "2d", 0.5, 0, 0.5], ["F", "4e", 0.2055, 0.0559, 0.3038], ["F", "4e", 0.2951, 0.6651, 0.0358], ["F", "4e", 0.4142, 0.237, 0.5738]], "relaxed_in": "r²SCAN", "starting_structure": "a calculated one from the Alexandria database"}, "values": {"band_gap_eV": 0.79, "gap_type": "indirect", "valence_top_at": "zone-boundary point k = (0.5, 0, 0)", "conduction_bottom_at": "Γ", "least_direct_gap_eV": 0.93, "least_direct_gap_at": "near k = (0.22, 0.22, −0.22)", "sizes_of_the_largest_moments_within_atomic_spheres_μB": {"Zn": 0.3, "F": 0.19}}, "ground_state": {"method": "r²SCAN", "program": "dft", "energy_above_hull_meV_per_atom": 39, "band_gap_eV": 0.0, "magnetic_order": "ferromagnetic", "kind_of_order_is_decided_in_this_method": false}, "notes_on_the_results": {"notes": ["Both edges belong to the minority spin.", "The structure was relaxed as a metal's, since r²SCAN leaves it no gap.", "The remaining notes are on the crystal's structure and ground state.", "The magnetic order is undecided, since the lowest states are too close to rank with confidence."]}, "run_times": {"this_property": ["HSE06 single point with band energies, 2 runs (20 atoms, 54 k-points, spin-polarised): 74 s (bands at 16 k-points) and 88 s (bands at 12 k-points) on 32 vCPUs (Intel Xeon)."]}}